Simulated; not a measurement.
{"material": "amorphous Ti₄₃Nb₃₆Ta₂₁ oxide", "family": "optical oxide films and glasses", "design": {"base": "Ti", "second": "Ta", "second_percent": 21, "third": "Nb", "third_percent": 36, "fourth": null, "fourth_percent": 0}, "nominal_atomic_percent": {"Nb": 10.96, "O": 69.56, "Ta": 6.39, "Ti": 13.09}, "method": "One cell of this glass, which learned potentials quenched from the melt and DFT then relaxed. One cell's values scatter about the glass's. Springs kept the hot anions from pairing. So fast a quench leaves more disorder than a real glass has, and the composition may really crystallise or unmix. VASP then calculated the cells in r²SCAN+rVV10 at one k-point, without spin. A cell counts as relaxed if no force is over 0.15 eV/Å. A learned potential proposes how the ions follow a strain or a field, and directions in which it slides are pinned. That can leave one cell's modulus a fifth too high. The moduli are Voigt's averages, an upper bound. Neighbours are counted within 1.32 times the cation's usual distance to its three nearest anions, and their means are over the cations. The mean bond length averages each kind of bond's median. The formation energy is from the elements' crystals and molecules, whose runs had their own cutoff and k-meshes, with no correction. The electrons' responses are plain r²SCAN's. The spectrum is of independent electrons on a finer mesh, with the empty bands raised by HSE06's shift. Tauc's line is fitted where α is 30,000 to 200,000 per cm, and no gap is given where it ends well below the cells' lowest transitions. The index is at 633 nm, from ε∞ in a finite field, with that spectrum's dispersion.", "check_against_measurements": {"summary": "Against measurements on dense films and bulk glasses of oxides and oxynitrides, this method's mean error, and its root-mean-square error in a change, were: density 1% low and 5% (45 cases); Young's modulus 18% low and 21% (29 cases); index 1% high and 3% (34 cases); dielectric constant κ 3% low and 37% (76 cases); Tauc gap 13% low and 23% (31 cases, and 1 with no value). Over amorphous materials of all sorts, they were 1% high and 2% for 50 bond lengths, and 1% high and 13% for 53 coordination numbers. No formation energy or thermal conductivity was compared.", "properties": {"density": {"bar": "met", "least_change_taken_as_resolved": "12%"}, "Young's modulus": {"bar": "missed, with an error in a change of 21% (23% among films), against a bar of 11% and 64% for predicting no change", "least_change_taken_as_resolved": "26%"}, "refractive index": {"bar": "missed, with an error in a change of 4.1% among films, against a bar of 3.5% and 19% for predicting no change", "least_change_taken_as_resolved": "7%"}, "dielectric constant κ": {"bar": "missed, with an error in a change of 37% (45% among films), against a bar of 15% and 90% for predicting no change", "least_change_taken_as_resolved": "57%"}, "Tauc gap": {"bar": "missed, with an error in a change of 23%, against a bar of 9% and 39% for predicting no change", "least_change_taken_as_resolved": "26%"}, "mean bond length": {"bar": "missed, with an error in a change of 2.7% among films, against a bar of 2% and 22% for predicting no change", "least_change_taken_as_resolved": "4%"}, "mean coordination number": {"bar": "missed, with an error in a change of 13% (15% among films), against a bar of 10% and 69% for predicting no change", "least_change_taken_as_resolved": "17%"}}}, "atoms_in_the_cell": {"Nb": 11, "O": 71, "Ta": 7, "Ti": 13}, "density_g_per_cm3": 5.121, "youngs_modulus_gpa": 101.589, "mean_coordination": 5.71, "mean_bond_length_angstrom": 1.954, "formation_energy_ev_per_atom": -3.05, "static_dielectric_constant": 25.171, "refractive_index": 2.278, "tauc_gap_ev": 4.125, "bulk_modulus_gpa": 77.966, "shear_modulus_gpa": 39.596, "electronic_dielectric_constant": 4.909, "hse06_gap_between_levels_at_gamma_ev": 4.111, "failures": [], "structure_from_the_learned_potential": {"cubic_cell_side_angstrom": 10.924, "positions_angstrom": {"Nb": [[1.702, 7.253, 3.617], [4.835, 8.827, 9.262], [3.051, 1.091, 10.01], [1.684, 7.273, 10.834], [6.25, 5.171, 9.511], [6.224, 7.017, 1.089], [10.408, 1.85, 7.548], [0.61, 9.517, 8.72], [9.172, 5.973, 10.918], [8.704, 3.181, 4.618], [8.783, 5.306, 7.266]], "O": [[0.892, 7.573, 8.974], [4.867, 5.422, 5.356], [6.687, 0.53, 7.608], [7.386, 6.654, 10.281], [0.968, 2.468, 6.595], [3.8, 2.381, 4.466], [4.466, 10.568, 10.289], [6.941, 5.69, 7.637], [8.096, 7.165, 1.535], [1.325, 6.358, 5.525], [5.712, 9.369, 3.077], [3.461, 7.085, 7.161], [7.855, 4.232, 10.413], [8.572, 10.408, 3.962], [4.1, 1.337, 8.341], [9.197, 6.761, 6.201], [8.099, 9.354, 6.935], [6.245, 3.22, 8.854], [2.117, 7.413, 1.707], [4.94, 0.808, 2.92], [9.355, 6.035, 8.803], [4.173, 1.501, 0.738], [1.224, 8.896, 7.053], [8.354, 4.844, 3.951], [3.368, 8.134, 4.273], [0.113, 2.388, 9.278], [3.149, 3.828, 6.517], [2.726, 5.724, 3.435], [10.717, 0.194, 2.152], [4.235, 3.833, 2.626], [7.519, 3.768, 6.134], [10.596, 0.05, 7.616], [5.526, 6.671, 2.777], [3.247, 8.106, 9.994], [9.643, 2.181, 0.783], [10.78, 6.738, 3.35], [1.722, 3.744, 4.539], [1.002, 9.285, 10.872], [10.092, 4.282, 5.955], [8.921, 1.736, 6.233], [1.953, 1.568, 3.014], [6.76, 9.513, 9.486], [10.387, 4.436, 10.339], [5.427, 8.609, 0.55], [10.315, 8.862, 5.147], [1.015, 9.225, 3.133], [5.317, 5.566, 0.212], [6.865, 0.084, 1.587], [4.613, 4.961, 8.407], [10.185, 2.638, 3.497], [2.064, 5.486, 10.48], [2.002, 10.793, 8.985], [5.913, 10.867, 5.187], [4.562, 9.701, 7.635], [7.41, 2.029, 3.812], [8.548, 1.281, 8.98], [3.069, 0.567, 5.921], [10.665, 7.018, 0.26], [8.97, 3.438, 8.146], [5.501, 7.177, 8.818], [7.996, 7.612, 3.976], [9.34, 5.081, 1.636], [5.408, 2.369, 6.599], [1.239, 3.355, 1.093], [1.17, 5.248, 7.771], [3.209, 10.015, 1.762], [1.616, 0.886, 0.412], [2.804, 2.974, 9.512], [0.516, 0.581, 4.953], [9.67, 9.447, 9.326], [5.861, 7.791, 5.817]], "Ta": [[6.86, 0.222, 3.515], [8.125, 10.248, 8.553], [4.788, 0.423, 6.638], [7.274, 2.359, 7.491], [4.977, 10.52, 1.292], [3.629, 4.341, 4.398], [10.553, 10.295, 3.958]], "Ti": [[0.99, 4.501, 6.168], [5.157, 6.471, 6.872], [1.422, 10.237, 1.412], [9.227, 2.936, 10.14], [8.633, 8.309, 5.489], [0.123, 2.105, 1.955], [9.045, 6.303, 3.032], [5.15, 7.959, 4.095], [2.013, 1.803, 4.975], [1.687, 7.075, 7.248], [4.146, 3.256, 7.872], [3.706, 2.11, 2.511], [1.251, 3.869, 10.314]]}}, "structure_relaxed_by_dft": {"cubic_cell_side_angstrom": 10.948, "positions_angstrom": {"Nb": [[1.696, 7.264, 3.638], [4.861, 8.848, 9.289], [3.051, 1.09, 10.033], [1.703, 7.287, 10.854], [6.256, 5.193, 9.552], [6.257, 7.06, 1.105], [10.429, 1.878, 7.54], [0.597, 9.542, 8.748], [9.186, 6.001, 10.944], [8.74, 3.167, 4.639], [8.797, 5.305, 7.276]], "O": [[0.903, 7.603, 9.0], [4.875, 5.408, 5.391], [6.715, 0.525, 7.6], [7.396, 6.682, 10.306], [1.012, 2.451, 6.62], [3.807, 2.399, 4.476], [4.463, 10.593, 10.299], [6.957, 5.71, 7.666], [8.125, 7.224, 1.546], [1.33, 6.361, 5.533], [5.731, 9.406, 3.072], [3.456, 7.104, 7.178], [7.858, 4.244, 10.409], [8.599, 10.439, 3.94], [4.113, 1.334, 8.354], [9.275, 6.747, 6.209], [8.134, 9.358, 6.939], [6.225, 3.227, 8.878], [2.102, 7.432, 1.714], [4.971, 0.833, 2.922], [9.358, 6.03, 8.82], [4.182, 1.501, 0.735], [1.185, 8.909, 7.059], [8.404, 4.848, 4.004], [3.363, 8.158, 4.274], [0.102, 2.416, 9.279], [3.142, 3.846, 6.545], [2.727, 5.744, 3.44], [10.785, 0.201, 2.159], [4.251, 3.856, 2.628], [7.536, 3.785, 6.173], [10.598, 0.074, 7.645], [5.558, 6.713, 2.793], [3.263, 8.122, 10.022], [9.691, 2.179, 0.775], [10.793, 6.741, 3.332], [1.732, 3.749, 4.562], [1.013, 9.306, 10.894], [10.136, 4.22, 6.012], [8.924, 1.738, 6.248], [1.97, 1.587, 3.018], [6.789, 9.543, 9.489], [10.393, 4.448, 10.375], [5.456, 8.648, 0.536], [10.356, 8.871, 5.14], [1.009, 9.234, 3.136], [5.338, 5.594, 0.225], [6.878, 0.087, 1.577], [4.619, 4.975, 8.428], [10.201, 2.647, 3.495], [2.052, 5.492, 10.483], [1.985, 10.825, 9.006], [5.914, 10.872, 5.189], [4.586, 9.72, 7.658], [7.425, 2.028, 3.851], [8.546, 1.3, 9.008], [3.084, 0.551, 5.916], [10.687, 7.026, 0.25], [8.976, 3.439, 8.176], [5.512, 7.192, 8.832], [8.018, 7.615, 4.011], [9.273, 5.085, 1.635], [5.416, 2.373, 6.609], [1.236, 3.371, 1.087], [1.163, 5.281, 7.794], [3.24, 10.036, 1.785], [1.635, 0.884, 0.429], [2.797, 2.964, 9.528], [0.502, 0.59, 4.959], [9.692, 9.472, 9.353], [5.84, 7.797, 5.817]], "Ta": [[6.869, 0.217, 3.521], [8.151, 10.283, 8.55], [4.811, 0.419, 6.66], [7.279, 2.376, 7.522], [4.998, 10.566, 1.276], [3.639, 4.352, 4.404], [10.568, 10.321, 3.949]], "Ti": [[1.02, 4.49, 6.204], [5.16, 6.48, 6.895], [1.454, 10.236, 1.425], [9.238, 2.943, 10.166], [8.694, 8.302, 5.514], [0.146, 2.112, 1.955], [9.052, 6.315, 3.049], [5.151, 8.007, 4.103], [2.022, 1.78, 4.994], [1.679, 7.106, 7.258], [4.159, 3.26, 7.899], [3.728, 2.126, 2.525], [1.234, 3.879, 10.328]]}}, "run_times": ["melt and quench on the learned potential PET-MAD-S 1.6 (with VASP's single points, to correct its pressure), 6 runs (98 to 102 atoms): 7,717 to 8,661 s each on 4 vCPUs (AMD EPYC).", "r²SCAN+rVV10 relaxation in VASP, 6 runs (98 to 102 atoms): 540 to 2,087 s each on 16 vCPUs (AMD EPYC, Intel Xeon).", "r²SCAN response to a field in VASP, 4 runs (98 to 102 atoms): 1,986 to 4,086 s each on 16 vCPUs (AMD EPYC, Intel Xeon).", "r²SCAN+rVV10 force constants in VASP, 4 runs (98 to 102 atoms): 888 to 1,403 s each on 16 vCPUs (AMD EPYC, Intel Xeon).", "r²SCAN+rVV10 elastic constants in VASP, 6 runs (98 to 102 atoms): 1,134 to 2,050 s each on 16 vCPUs (AMD EPYC, Intel Xeon).", "HSE06 levels in VASP, 4 runs (98 to 102 atoms): 273 to 511 s each on 16 vCPUs (AMD EPYC, Intel Xeon).", "r²SCAN optical spectrum in VASP, 4 runs (98 to 102 atoms): 686 to 863 s each on 16 vCPUs (AMD EPYC, Intel Xeon).", "r²SCAN response to a field in VASP (again, by damped steps, as the Born charges had missed their sum rule), 2 runs (98 to 102 atoms): 2,943 to 4,467 s each on 16 vCPUs (Intel Xeon)."]}